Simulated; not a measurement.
{"material": "amorphous SiO₂/largely crystalline HfO₂ with an oxide layer of 50% Ca and 50% Sr", "family": "dipole layers between amorphous silica and largely crystalline hafnia", "design": {"dopant": "Sr", "codopant": "Ca", "share": 50}, "added_cations_1e14_per_cm2": {"Ca": 3.63, "Sr": 3.63}, "method": "Learned potentials made this structure. NEP89 quenched the two films, and PET-MAD relaxed them, and then, with every mass set to 25 u, melted the middle of the stack at 5000 K, held it at 3200 K for 4.5 ps, cooled it to 1400 K in 9 ps and then to 100 K, and relaxed it. r²SCAN at 500 eV (PAW, Γ point, dipole correction) then relaxed it for up to 12 steps, towards 0.12 eV/Å. Atoms tagged 0 stayed where the potentials put them, and those tagged 2 moved as one body. The undoped stacks' and crystalline oxides' values were calculated beforehand in the DFT code, with the same PAW files. A threshold shift is the vacuum step of a blank, which is the same stack with a layer of HfO₂, less this stack's.", "check_against_measurements": "This method missed its check: for six elements, differences between mean shifts were 0.32 V off, where 0.25 was allowed and predicting no change gives 0.44. That supports a large change's direction, and not its size. The other quantities are unchecked. No measured shift was compared for Ca. Measured with Sr alone, in other stacks: the most negative of five caps of unknown dose (Kirsch et al., Applied Physics Letters, 2008), whose shifts were 0.25 to 0.6 V in size (Sivasubramani et al., VLSI Symposium 2007).", "limits": "There is no silicon channel, gate metal or fixed charge, and the layer was put at the interface by hand. The potentials have no explicit long-range electrostatics. PET-MAD's energies favour large dipoles more than r²SCAN's do, so it probably exaggerates differences between layers. The slab's free faces can set its gap. The melt's height is fixed by an assumed volume for each oxide, which the added thickness mostly repeats.", "note": "This is one small glass. Its step scatters from glass to glass by 0.6 to 1.2 V, depending on the layer, so only the mean of many is a prediction. A state's shares are as the DFT code divides it among the atoms, and another division would give other shares.", "zero_of_the_shifts": "The blank only adds HfO₂ to HfO₂, which should shift nothing, yet its vacuum step lies 0.26 ± 0.05 V from that of the stack with no layer, for an unknown cause. So the zero of these shifts is unsure by about that much, and those from the blank were mostly more negative than the measured ones.", "threshold_shift_of_all_cells_V": {"mean": -1.178, "standard_error": 0.075, "cells": 127, "mean_from_the_stack_with_no_layer": -0.917}, "r2SCAN": {"vacuum_step_hafnia_less_silica_eV": 0.036, "slab_gap_eV": 3.94, "highest_filled_state_shares": {"O": 0.96, "Si": 0.0, "Hf": 0.04, "Ca": 0.0, "Sr": 0.0}, "lowest_empty_state_shares": {"O": 0.67, "Si": 0.13, "Hf": 0.06, "Ca": 0.07, "Sr": 0.08}, "threshold_shift_V": -1.331, "largest_force_left_eV_per_angstrom": 0.09, "dopants": {"Ca": {"effective_coordination_number": 4.04, "oxygen_bond_angstrom": 2.295, "share_of_its_oxygens_on_Si": 0.65, "share_of_its_oxygens_on_Hf": 0.47}, "Sr": {"effective_coordination_number": 5.62, "oxygen_bond_angstrom": 2.552, "share_of_its_oxygens_on_Si": 0.43, "share_of_its_oxygens_on_Hf": 0.81}}, "Si_O_Si_bridges": 41, "oxygens_on_one_Si": 14, "O_O_bonds": 0}, "structure_from_the_learned_potentials": {"cell_angstrom": [10.5, 10.5, 29.0], "elements": "O O Si O O O O Si O O O Si O O O Si O Si Si O O O O O O O Si O Si Si O O O Si O O Si O Si O Si O O O O Si O O Si O Si O O O O Si O O Si O O Si Si O O Si Si O Si Si O O O O Hf O O O O O O O O O Hf Hf O Hf Hf O O Hf O Hf O O O Hf O Hf Hf O O O O O O Hf Hf O O O Hf Hf O O Hf O Hf O O Hf O O O Hf O O O O Hf Hf O Hf O O O Hf O O O O Hf Hf O Ca O Sr Ca Sr Sr O Ca Sr Ca O O O O O", "tags": "1000100110000110010010110010011010101111100110011111001110000100111100112212111222122212111221121121212122212211121212112222122111122211211121211111111111111111", "positions_angstrom": [[6.322, 9.061, 9.95], [10.329, 9.98, 5.503], [3.38, 1.358, 6.206], [6.757, 5.049, 8.4], [0.838, 9.369, 9.926], [6.169, 8.656, 5.702], [4.841, 9.188, 7.885], [2.766, 7.474, 15.217], [9.703, 5.432, 13.776], [3.032, 5.545, 5.278], [8.821, 7.913, 5.579], [7.364, 7.682, 6.246], [7.902, 3.769, 6.431], [8.374, 7.548, 10.458], [3.279, 1.91, 10.329], [0.332, 0.782, 6.321], [10.494, 8.426, 7.611], [4.31, 2.072, 9.127], [10.331, 9.633, 8.7], [9.469, 2.91, 8.427], [2.093, 5.733, 12.603], [4.723, 3.605, 9.027], [7.418, 4.323, 12.806], [5.432, 0.905, 9.365], [10.488, 4.592, 6.723], [1.016, 7.548, 5.312], [10.306, 3.458, 9.738], [3.54, 8.05, 5.94], [9.413, 3.357, 6.866], [8.115, 5.509, 13.732], [1.482, 7.709, 14.204], [0.295, 0.471, 7.925], [0.647, 2.279, 10.567], [10.304, 8.426, 5.981], [2.55, 6.113, 16.034], [1.853, 0.997, 5.885], [2.2, 9.46, 10.847], [7.805, 6.935, 12.946], [7.968, 3.379, 11.599], [7.418, 5.481, 15.158], [2.089, 1.862, 11.369], [9.912, 2.078, 5.999], [6.963, 6.157, 5.942], [5.304, 5.539, 10.765], [0.847, 4.59, 9.208], [3.625, 4.202, 6.044], [1.872, 6.428, 7.443], [2.334, 8.182, 11.781], [7.694, 8.466, 9.333], [3.616, 9.61, 10.102], [5.9, 4.526, 9.72], [1.78, 0.278, 11.72], [3.558, 1.579, 7.813], [3.666, 2.724, 5.354], [6.848, 3.388, 10.441], [5.034, 9.83, 9.34], [8.305, 1.931, 12.152], [4.324, 0.111, 5.739], [2.386, 6.914, 5.959], [5.187, 4.408, 6.411], [7.48, 7.823, 7.846], [8.861, 7.763, 12.028], [4.714, 9.126, 6.284], [2.556, 3.998, 7.267], [8.894, 9.265, 12.604], [1.388, 7.152, 12.636], [7.866, 3.656, 16.603], [9.249, 3.689, 15.798], [6.7, 4.818, 6.788], [1.29, 4.928, 7.679], [10.415, 7.256, 11.998], [8.805, 9.748, 9.254], [6.37, 5.712, 23.658], [1.12, 8.466, 21.897], [2.833, 4.055, 16.13], [1.111, 5.738, 21.706], [1.011, 6.991, 18.774], [6.358, 8.206, 16.499], [3.667, 0.339, 14.894], [4.624, 8.468, 21.886], [4.622, 0.492, 21.701], [6.37, 0.462, 23.653], [8.644, 7.564, 18.99], [2.867, 5.713, 23.652], [9.872, 9.586, 22.195], [8.118, 1.749, 23.29], [2.844, 4.428, 20.089], [8.119, 6.998, 23.288], [1.385, 0.711, 19.61], [4.225, 4.14, 17.675], [1.037, 4.337, 17.662], [4.62, 1.75, 23.284], [4.618, 3.216, 21.895], [4.554, 0.183, 19.559], [5.796, 1.805, 18.938], [9.87, 8.15, 23.722], [6.484, 2.973, 16.038], [6.578, 1.167, 17.127], [6.368, 8.153, 23.71], [4.532, 3.456, 19.441], [4.619, 7.002, 23.279], [0.172, 0.843, 15.604], [6.367, 2.903, 23.719], [0.16, 2.013, 18.798], [1.116, 3.213, 21.895], [9.867, 5.708, 23.658], [8.126, 8.462, 21.897], [6.942, 8.525, 18.425], [9.865, 4.332, 22.188], [9.866, 2.901, 23.715], [6.364, 0.26, 15.277], [9.709, 4.7, 20.006], [1.071, 5.182, 19.459], [2.866, 4.334, 22.188], [10.112, 9.954, 19.969], [2.873, 8.152, 23.709], [10.422, 8.562, 18.411], [9.873, 0.46, 23.667], [0.153, 2.595, 16.777], [4.957, 10.213, 17.565], [2.867, 2.902, 23.715], [2.873, 9.585, 22.184], [8.125, 0.487, 21.71], [4.621, 5.738, 21.702], [6.193, 6.753, 18.918], [1.118, 1.749, 23.287], [2.874, 0.461, 23.652], [2.316, 2.018, 16.793], [2.885, 9.727, 20.072], [6.251, 9.616, 20.007], [4.903, 9.355, 15.649], [6.37, 4.334, 22.189], [8.116, 3.209, 21.895], [1.116, 7.0, 23.286], [7.754, 4.867, 17.677], [6.342, 4.272, 20.084], [8.117, 5.737, 21.706], [7.769, 5.652, 19.519], [8.312, 2.302, 17.537], [1.324, 10.088, 17.928], [1.115, 0.491, 21.706], [9.962, 8.308, 16.558], [6.376, 9.585, 22.184], [1.996, 0.222, 16.083], [4.265, 7.566, 14.532], [4.363, 5.69, 12.765], [9.356, 4.037, 10.917], [5.589, 5.865, 16.524], [9.612, 0.421, 11.424], [8.724, 9.698, 15.144], [5.113, 2.164, 13.989], [1.142, 3.66, 15.204], [0.699, 4.015, 13.092], [10.362, 5.95, 16.013], [8.592, 1.266, 19.58], [7.891, 10.279, 17.753], [4.156, 4.222, 14.694], [2.879, 8.754, 16.22], [2.426, 2.662, 12.658], [3.234, 1.779, 19.576]]}, "structure_after_r2SCAN": {"cell_angstrom": [10.5, 10.5, 29.0], "elements": "O O Si O O O O Si O O O Si O O O Si O Si Si O O O O O O O Si O Si Si O O O Si O O Si O Si O Si O O O O Si O O Si O Si O O O O Si O O Si O O Si Si O O Si Si O Si Si O O O O Hf O O O O O O O O O Hf Hf O Hf Hf O O Hf O Hf O O O Hf O Hf Hf O O O O O O Hf Hf O O O Hf Hf O O Hf O Hf O O Hf O O O Hf O O O O Hf Hf O Hf O O O Hf O O O O Hf Hf O Ca O Sr Ca Sr Sr O Ca Sr Ca O O O O O", "tags": "1000100110000110010010110010011010101111100110011111001110000100111100112212111222122212111221121121212122212211121212112222122111122211211121211111111111111111", "positions_angstrom": [[6.305, 9.065, 9.948], [10.329, 9.98, 5.503], [3.38, 1.358, 6.206], [6.757, 5.049, 8.4], [0.831, 9.377, 9.927], [6.169, 8.656, 5.702], [4.841, 9.188, 7.885], [2.483, 7.399, 15.265], [9.563, 5.474, 13.817], [3.032, 5.545, 5.278], [8.821, 7.913, 5.579], [7.364, 7.682, 6.246], [7.902, 3.769, 6.431], [8.303, 7.506, 10.432], [3.24, 1.94, 10.323], [0.332, 0.782, 6.321], [10.494, 8.426, 7.611], [4.292, 2.081, 9.136], [10.331, 9.633, 8.7], [9.469, 2.91, 8.427], [1.917, 5.745, 12.604], [4.723, 3.605, 9.027], [7.393, 4.292, 12.757], [5.395, 0.903, 9.401], [10.488, 4.592, 6.723], [1.016, 7.548, 5.312], [10.287, 3.487, 9.732], [3.54, 8.05, 5.94], [9.413, 3.357, 6.866], [7.972, 5.503, 13.709], [1.27, 7.75, 14.204], [0.295, 0.471, 7.925], [0.609, 2.296, 10.547], [10.304, 8.426, 5.981], [2.15, 6.041, 16.041], [1.853, 0.997, 5.885], [2.178, 9.461, 10.868], [7.654, 6.912, 12.894], [7.984, 3.393, 11.555], [7.186, 5.49, 15.081], [2.035, 1.894, 11.344], [9.912, 2.078, 5.999], [6.963, 6.157, 5.942], [5.279, 5.49, 10.798], [0.852, 4.596, 9.202], [3.625, 4.202, 6.044], [1.872, 6.428, 7.443], [2.242, 8.19, 11.814], [7.673, 8.467, 9.328], [3.605, 9.586, 10.132], [5.902, 4.515, 9.731], [1.76, 0.304, 11.707], [3.558, 1.579, 7.813], [3.666, 2.724, 5.354], [6.867, 3.358, 10.394], [5.012, 9.824, 9.348], [8.47, 1.983, 12.077], [4.324, 0.111, 5.739], [2.386, 6.914, 5.959], [5.187, 4.408, 6.411], [7.48, 7.823, 7.846], [8.714, 7.76, 12.016], [4.714, 9.126, 6.284], [2.556, 3.998, 7.267], [8.663, 9.267, 12.57], [1.241, 7.178, 12.654], [7.597, 3.555, 16.6], [8.949, 3.584, 15.742], [6.7, 4.818, 6.788], [1.29, 4.928, 7.679], [10.287, 7.335, 11.994], [8.803, 9.731, 9.252], [6.02, 5.622, 23.645], [0.77, 8.376, 21.884], [2.496, 4.004, 16.177], [0.762, 5.648, 21.693], [0.62, 6.854, 18.748], [6.083, 8.142, 16.477], [3.308, 0.188, 14.847], [4.274, 8.378, 21.872], [4.272, 0.402, 21.688], [6.02, 0.372, 23.64], [8.313, 7.484, 19.001], [2.517, 5.623, 23.639], [9.522, 9.496, 22.182], [7.768, 1.659, 23.277], [2.505, 4.336, 20.074], [7.769, 6.908, 23.274], [1.059, 0.621, 19.613], [3.921, 4.056, 17.68], [0.727, 4.224, 17.65], [4.27, 1.66, 23.271], [4.268, 3.126, 21.882], [4.217, 0.097, 19.554], [5.472, 1.718, 18.947], [9.52, 8.06, 23.709], [6.182, 2.937, 16.06], [6.254, 1.11, 17.137], [6.018, 8.063, 23.696], [4.195, 3.368, 19.447], [4.27, 6.912, 23.266], [-0.138, 0.715, 15.61], [6.018, 2.813, 23.706], [-0.154, 1.919, 18.781], [0.766, 3.123, 21.881], [9.517, 5.618, 23.645], [7.776, 8.372, 21.884], [6.623, 8.434, 18.426], [9.515, 4.242, 22.174], [9.516, 2.811, 23.702], [6.021, 0.219, 15.277], [9.362, 4.585, 19.993], [0.726, 5.064, 19.468], [2.516, 4.244, 22.174], [9.767, 9.87, 19.963], [2.523, 8.062, 23.696], [10.095, 8.477, 18.426], [9.523, 0.37, 23.654], [-0.16, 2.478, 16.757], [4.621, 10.16, 17.543], [2.517, 2.812, 23.702], [2.523, 9.495, 22.171], [7.775, 0.397, 21.696], [4.271, 5.648, 21.689], [5.876, 6.656, 18.865], [0.768, 1.659, 23.274], [2.524, 0.371, 23.638], [2.022, 1.9, 16.782], [2.551, 9.64, 20.056], [5.898, 9.506, 19.995], [4.608, 9.277, 15.673], [6.02, 4.244, 22.176], [7.766, 3.119, 21.882], [0.767, 6.91, 23.273], [7.531, 4.803, 17.641], [6.016, 4.194, 20.057], [7.767, 5.647, 21.693], [7.448, 5.564, 19.511], [8.025, 2.212, 17.517], [0.993, 9.979, 17.935], [0.765, 0.401, 21.693], [9.627, 8.234, 16.574], [6.026, 9.495, 22.171], [1.683, 0.103, 16.101], [3.985, 7.438, 14.585], [4.174, 5.634, 12.798], [9.337, 4.13, 10.869], [5.341, 5.756, 16.484], [9.644, 0.348, 11.492], [8.374, 9.597, 15.154], [4.629, 2.073, 14.047], [0.87, 3.501, 15.186], [0.527, 4.009, 13.11], [10.003, 5.87, 16.124], [8.266, 1.192, 19.588], [7.547, 10.215, 17.761], [3.843, 4.21, 14.747], [2.627, 8.647, 16.3], [2.354, 2.703, 12.639], [2.896, 1.691, 19.57]]}, "run_times": ["melt and quench of 2 cells with the learned potential PET-MAD, 64 runs (160 atoms): 1,929 to 5,325 s each on 4 vCPUs (AMD EPYC, Intel Xeon).", "r²SCAN relaxation, 127 runs (160 atoms): 106 to 887 s each on 16 vCPUs (AMD EPYC, Intel Xeon).", "HSE06 single point, 4 runs (160 atoms): 398 to 723 s each on 16 vCPUs (AMD EPYC, Intel Xeon)."]}